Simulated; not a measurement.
{"formula": "RaHf(PO4)2", "space_group": "C2/m", "property": "spin–orbit splittings at the band edges", "method": {"name": "r²SCAN with spin–orbit coupling", "program": "dft", "known_error": "In our tests on 11 semiconductors with no atom heavier than tellurium, r²SCAN's split-off energies were typically 5% under the measured ones (in Carrier and Wei, arXiv:cond-mat/0403409), while its gaps are usually too narrow, and its spin splittings have had only one test against measurement (Sakano et al., arXiv:1205.3005)."}, "notes": ["The bands, and so the gap, were made self-consistent with spin–orbit coupling, with no atom moved.", "The crystal has an inversion, which with time reversal keeps every level twofold, so no band's spins are split.", "Coordinates of k are in the reciprocal axes of the conventional cell.", "The remaining notes are on the crystal's structure and ground state.", "Nearly all the compounds of Ra from which the hull is built are copies of like elements' compounds, so a missing competing phase is likelier than usual.", "The gap in r²SCAN is typically 20 to 30% too narrow, by our tests."], "structure": {"cell": {"a": 8.68, "b": 5.319, "c": 8.057, "beta": 93.37}, "sites": [["Ra", "2a", 0, 0, 0], ["Hf", "2c", 0, 0, 0.5], ["P", "4i", 0.3611, 0, 0.7152], ["O", "4i", 0.2229, 0, 0.588], ["O", "4i", 0.317, 0, 0.8941], ["O", "8j", 0.0401, 0.2643, 0.3177]], "relaxed_in": "r²SCAN", "starting_structure": "a guess, made by putting other elements into another crystal's structure, with its cell estimated from like compounds, by learned potentials and a fit to DFT's volumes"}, "values": {"r²SCAN_gap_without_the_coupling_eV": 5.56, "r²SCAN_gap_with_the_coupling_eV": 5.55, "valence_top_at": "zone-boundary point k = (0, 0, 0.5)", "conduction_bottom_at": "Γ", "valence_spin_splitting_meV": 0, "valence_spin_splitting_coefficient_α_eV_Å": 0, "conduction_spin_splitting_meV": 0, "conduction_spin_splitting_coefficient_α_eV_Å": 0}, "ground_state": {"method": "r²SCAN", "program": "dft", "energy_above_hull_meV_per_atom": 0, "magnetic_order": "none"}, "notes_on_the_results": {"notes": ["Without the coupling, neither edge is a threefold level that lies clear of the other bands, so no split-off energy is given."]}, "run_times": {"this_property": ["r²SCAN+SOC single point with band energies (12 atoms, 48 k-points, with a search for the band edges over many further k-points): 2.7 min on 16 vCPUs (Intel Xeon)."]}}